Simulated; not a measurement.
{"formula": "AgInGa2Cl8", "space_group": "P-3", "property": "relaxed structure and formation energy", "method": {"name": "r²SCAN+rVV10", "program": "dft"}, "notes": ["A learned potential took the relaxation's first steps, and DFT finished it. No distortion of lower symmetry was looked for, except any that an order of spins or orbitals brings, so the crystal may be unstable against one.", "The hull is built from a list of measured and predicted phases of these elements, in the same method. Most of those were relaxed by a learned potential and then loosely by DFT, which in a few left the potential's cell as it was.", "In our tests the cohesive energies of 22 transition metals missed by 0.4 eV per atom on average, and a compound carries its elements' errors in proportion.", "A label such as Cl1 counts that element's sites, in the structure's order.", "The formation energy is relative to fcc Ag, fcc In, α-Ga and Cl₂ molecules.", "Our list of phases has no other structure of this formula, so none was compared.", "r²SCAN+rVV10 puts Cu's and Ag's filled d levels too high, so such a compound's gap is typically 1 to 2 eV too narrow, and can close."], "structure": {"cell": {"a": 6.28, "c": 9.135}, "sites": [["Ag", "1a", 0, 0, 0], ["In", "1b", 0, 0, 0.5], ["Ga", "2d", "1/3", "2/3", 0.2561], ["Cl", "2d", "1/3", "2/3", 0.4949], ["Cl", "6g", -0.0016, 0.3388, 0.1834]], "relaxed_in": "r²SCAN+rVV10", "before_relaxation": {"source": "a calculated one from the Alexandria database", "space_group": "P-3", "cell": {"a": 6.526, "c": 9.51}, "sites": [["Ag", "1a", 0, 0, 0], ["In", "1b", 0, 0, 0.5], ["Ga", "2d", "1/3", "2/3", 0.2559], ["Cl", "2d", "1/3", "2/3", 0.4872], ["Cl", "6g", 0.0167, 0.3381, 0.1854]]}}, "values": {"formation_energy_eV_per_atom": -1.243, "energy_above_hull_meV_per_atom": 17, "cohesive_energy_eV_per_atom": 3.11, "band_gap_eV": 3.64, "gap_is_direct": false, "least_direct_gap_eV": 3.7, "density_g_per_cm3": 3.44, "volume_Å3_per_atom": 26.0, "magnetic_order": "none", "dimensions_of_bonding": 3, "is_polar": false, "nearest_neighbours_Å": {"Ga–Cl": 2.18, "Ag–Cl": 2.71, "In–Cl": 3.59}, "neighbours": {"Ag": "6 Cl at 2.71 Å [AgCl₆ octahedron, angles 86 to 94°]", "In": "12 Cl (6 at 3.59 and 6 at 3.63 Å) [InCl₁₂ cuboctahedron]", "Ga": "4 Cl (1 at 2.18 and 3 at 2.19 Å) [GaCl₄ tetrahedron]", "Cl1": "1 Ga at 2.18 Å and 3 In at 3.63 Å", "Cl2": "1 Ga at 2.19 Å, 1 Ag at 2.71 Å (Ga–Cl–Ag 123°) and 1 In at 3.59 Å"}, "lowest_mixture_of_other_formulas": [{"formula": "InGa2Cl7", "space_group": "Pna2_1", "share_of_atoms": 0.417, "formation_energy_eV_per_atom": -1.346, "structure_is_from": "the Materials Project"}, {"formula": "GaCl3", "space_group": "P2_1/c", "share_of_atoms": 0.333, "formation_energy_eV_per_atom": -1.366, "structure_is_by_analogy": true}, {"formula": "InCl3", "space_group": "C2/m", "share_of_atoms": 0.167, "formation_energy_eV_per_atom": -1.461, "structure_is_by_analogy": true}, {"formula": "Ag", "share_of_atoms": 0.083}], "energy_above_that_mixture_meV_per_atom": 17}, "notes_on_the_results": {"notes": ["Through its 6 Cl, Ag shares faces with 2 In, and corners with 6 Ga. Through its 12 Cl, In shares faces with 2 Ag, and edges with 6 In and 6 Ga. Through its 4 Cl, Ga shares edges with 3 In, and corners with 3 Ag.", "The GaCl₃ in the mixture lies 5 meV per atom below a measured form, which is in space group C2/m (COD 8103997).", "No moments survive from a start with parallel spins.", "The band gap is indirect, from M to Γ. The least direct gap lies at Γ."], "on_the_method": {"known_error": "On compounds with a large volume per atom in our tests, it missed measured formation enthalpies by 0.06 eV per atom and volumes by 1.7% on average. Its competing phases and elements may have used any of our builds. Put on one zero, their energies agreed within 0.13 meV per atom in nine of ten, but about one magnetic run in fifty ended in another state."}}, "run_times": {"relaxation_and_ground_state": ["The learned potential PET-MAD, first guess at the structure, which DFT may not use (12 atoms): 11 s on 4 vCPUs (AMD EPYC).", "r²SCAN+rVV10 single point (12 atoms, 24 k-points, spin-polarised): 21 s on 4 vCPUs (Intel Xeon).", "r²SCAN+rVV10 relaxation (12 atoms, 24 k-points, 7 steps): 30 s on 4 vCPUs (Intel Xeon).", "r²SCAN+rVV10 relaxation (12 atoms, 150 k-points, 2 steps): 11 s on 16 vCPUs (Intel Xeon).", "r²SCAN+rVV10 single point with band energies (12 atoms, 36 k-points, bands at 39 k-points): 7 s on 16 vCPUs (Intel Xeon).", "r²SCAN+rVV10 single point with band energies (12 atoms, 36 k-points, bands at 10 k-points): 14 s on 4 vCPUs (Intel Xeon).", "Together these used 9.9 vCPU-minutes."]}}